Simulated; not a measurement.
{"molecule": "c-C6H12", "what": "How cyclohexane ionises, takes up an electron and breaks into ions, in the gas", "formula": "C6H12", "smiles": "C1CCCCC1", "about": "Each species is calculated as one molecule in vacuum, in its lowest form found. Molecules are chosen to fill series, and some have never been made.", "series": ["The ions of alkanes, in the gas", "Ions by the loss of H from alkanes, in the gas"], "method": {"program": "PySCF 2.15.1, with density fitting. Our own code converges most of its orbitals, by direct minimisation, moves the atoms, and does some of its sums in a faster order.", "structures": "Relaxed in ωB97X-D3(BJ) and def2-TZVP (def2-SVP on C and H past 12 atoms), with core potentials beyond Kr, and with diffuse s and p functions for an anion. Differences of its forces gave the harmonic vibrations. Hirshfeld's charges and spins rest on spherical, spin-restricted Hartree–Fock atoms in their ground configurations, with fractional fillings.", "search": "A neutral's shapes, conformers and spins were searched with the learned potential OrbMol-v2, and then with DFT. Each ion was relaxed in its likely spins, first in def2-SVP, from the neutral's structure, from forms that the potential proposed and, with up to 8 atoms, from stretched and bent ones. It's the lowest form that any start reached, even if its bonds changed. Other isomers weren't searched for, and may lie lower.", "energies": "Differences of single points on those structures, with all electrons and scalar relativity (X2C), in x2c-TZVPPall with diffuse s, p and d functions (on H, x2c-TZVPall with a diffuse s). Each electronic state is the lowest found in ωB97X-D3(BJ), and the other methods start from it. Open shells are unrestricted, and so is a singlet where that was found to lower it. The main method is ωB97M-V, whose VV10 term is added after convergence, and B2GP-PLYP is a double hybrid. Each species has the spin that is lowest in ωB97M-V, unless all three other functionals put another lower. PBE0, and r²SCAN more so, tend to spread a hole or an extra electron too widely, which makes such ions too stable. An anion counts only if it holds its electron, in ωB97M-V and at its own structure, since the energy of one that doesn't depends on the basis.", "CCSD(T)": "On BHandHLYP's determinant of the same state, in x2c-QZVPPall with diffuse s to f functions (on H, x2c-TZVPPall with diffuse s and p). The empty orbitals are cut to the natural ones with fillings over about 10⁻⁴, and MP2 adds the rest. The valence is correlated, with the outer core of groups 1 to 12 and the filled d shell of groups 13 and 14. It isn't extrapolated to a complete basis.", "shared_terms": "Every method's value includes the same spin–orbit shift, from two-component X2C with Boettger's screening, in a split-valence basis, with 30% exact and 70% non-collinear Slater exchange, whose spin part is scaled where a transition metal's spin would otherwise change. In tests that scaling itself lowered a state by up to 0.14 eV (2% of an ionisation energy), and which states had it isn't recorded. The shift can also miss much of a degenerate level's lowering, which matters most in small radicals of heavy metals. Adiabatic values and thresholds are for 0 K, with the same unscaled zero-point energies. Vertical ones have none. An affinity is positive where the anion lies below the neutral."}, "checks_against_measurements": ["On 58 measured vertical ionisation energies of main-group molecules (all closed-shell, and mostly halides, hydrides and organics), ωB97M-V is off by a mean of 0.14 eV (1.3%), which passes the limit of 3% that was set beforehand, as do its trends. Its mean signed error is -0.7%, and its largest is 0.64 eV. Its differences between related molecules are 8% off, and 123 of the 123 that are clearly not zero have the right sign. The other methods' mean errors are PBE0-D3(BJ) 2.6% on 58, r²SCAN-D4 3.9% on 58, B2GP-PLYP-D3(BJ) 1.5% on 58, CCSD(T) 0.8% on 57.", "On 34 measured adiabatic ionisation energies of main-group molecules (mostly small hydrides, halides and alkyls, and none of Ga, In, Sn or Zn), ωB97M-V is off by a mean of 0.16 eV (1.6%), which passes the limit of 3% that was set beforehand, as do its trends. Its mean signed error is -1.5%, and its largest is 0.49 eV. Its differences between related molecules are 6% off, and 62 of the 63 that are clearly not zero have the right sign. The other methods' mean errors are PBE0-D3(BJ) 2.0% on 52, r²SCAN-D4 2.6% on 52, B2GP-PLYP-D3(BJ) 1.4% on 52, CCSD(T) 0.7% on 52. Cases that ωB97M-V was probably fitted to don't count for it.", "On 16 measured thresholds of dissociative ionisation (of halomethanes, three hydrides and three carbonyls), ωB97M-V is off by a mean of 0.25 eV (2.1%), which passes the limit of 3% that was set beforehand, as do its trends. Its mean signed error is -2.1%, and its largest is 0.86 eV. Its differences between related molecules are 8% off, and 20 of the 21 that are clearly not zero have the right sign. The other methods' mean errors are PBE0-D3(BJ) 0.8% on 16, r²SCAN-D4 2.1% on 16, B2GP-PLYP-D3(BJ) 4.0% on 16, CCSD(T) 1.0% on 14.", "Vertical affinities and the other thresholds have no check of their own."], "check_of_the_search": "120 of these molecules, of up to 25 atoms, were drawn at random and calculated again from other starts, with twice the search. Of 63 main-group ones, 59 kept their ionisation energies and adiabatic affinity within 0.05 eV (about 0.5% of an ionisation energy), and in 1 a value changed by over 0.2 eV or only one search found the ion. Of 57 with a transition metal, 54 kept their ionisation energies and adiabatic affinity within 0.05 eV (about 0.5% of an ionisation energy), and in none a value changed by over 0.2 eV or only one search found the ion.", "check_in_a_second_code": "Psi4 1.11 repeated ωB97M-V's single points for 56 small molecules drawn at random, from its own first guess and with no search for the electronic state. Of 99 adiabatic ionisation energies and affinities, 88 agree within 0.02 eV (about 0.2% of an ionisation energy, or 1% of an affinity), and 9 differ by over 0.1 eV. In 8 of those Psi4's total energies are the higher, as they would be if it stopped in a higher state. The median difference is 0.3 meV. ", "ionisation": {"vertical_ionisation_energy": {"eV": {"ωB97M-V": 10.52, "PBE0-D3(BJ)": 10.21, "r²SCAN-D4": 9.95, "B2GP-PLYP-D3(BJ)": 10.43, "CCSD(T)": 10.7}, "agreement": "They agree on its sign, and span 0.75 eV (7% of ωB97M-V's).", "of_which_eV": {"spin–orbit": 0.0}}, "adiabatic_ionisation_energy": {"eV": {"ωB97M-V": 9.71, "PBE0-D3(BJ)": 9.46, "r²SCAN-D4": 9.24, "B2GP-PLYP-D3(BJ)": 9.69, "CCSD(T)": 9.86}, "agreement": "They agree on its sign, and span 0.62 eV (6% of ωB97M-V's).", "of_which_eV": {"zero-point": -0.22, "spin–orbit": 0.0}}, "the_ion's_relaxation_from_the_neutral's_structure_in_ωB97M-V_eV": -0.59, "the_orbital_that_is_emptied_in_ωB97M-V": {"percent_on": {"C 2p": 73, "H 1s": 26}, "rms_radius_Å": 2.0, "without_that_electron_it_is_a": "doublet"}}, "attachment": {"notes": ["At the neutral's structure, c-C6H12⁻ isn't bound in these calculations, so no vertical affinity is given.", "No form of c-C6H12⁻ was found that holds its electron and lies less than 1 eV above c-C6H12, in ωB97X-D3(BJ) and without zero-point energy."]}, "breaking": {"a_threshold_is": "The least energy that an electron has to bring, for two parts at rest in their lowest forms. An ion can appear later than that, since no barrier or rate of breaking is calculated, and attachment happens only at the molecule's resonances, which aren't calculated either. A negative threshold means that the step gives out energy. To break a bond into neutrals or an ion pair, an electron usually has to excite the molecule first, which can take several eV more than the energy given. Only the breaks that are listed were calculated, and another, such as one within a ligand or the loss of H2 or HX, may need less.", "breaks": [{"parts": [{"species": "C6H11 (SMILES [CH]1CCCCC1)", "spins": {"C6H11 (SMILES [CH]1CCCCC1)": "doublet", "C6H11⁺ (from the SMILES [CH]1CCCCC1)": "singlet", "C6H11⁻ (from the SMILES [CH]1CCCCC1)": "singlet"}, "in_ωB97M-V_eV": {"adiabatic ionisation energy": 6.91, "adiabatic electron affinity": -0.03}}, {"species": "H", "name": "hydrogen atom", "spins": {"H": "doublet", "H⁺": "singlet", "H⁻": "singlet"}, "in_ωB97M-V_eV": {"adiabatic ionisation energy": 13.45, "adiabatic electron affinity": 0.76}}], "thresholds": [{"bond dissociation energy at 0 K": "c-C6H12 → C6H11 (SMILES [CH]1CCCCC1) + H", "eV": {"ωB97M-V": 4.17, "PBE0-D3(BJ)": 4.0, "r²SCAN-D4": 3.93, "B2GP-PLYP-D3(BJ)": 4.09, "CCSD(T)": 4.2}, "agreement": "They agree on its sign, and span 0.27 eV (6% of ωB97M-V's).", "of_which_eV": {"zero-point": -0.4, "spin–orbit": 0.0}}, {"dissociative ionisation": "e⁻ + c-C6H12 → C6H11⁺ (from the SMILES [CH]1CCCCC1) + H + 2 e⁻", "eV": {"ωB97M-V": 11.09, "PBE0-D3(BJ)": 11.01, "r²SCAN-D4": 11.0, "B2GP-PLYP-D3(BJ)": 11.11, "CCSD(T)": 11.31}, "agreement": "They agree on its sign, and span 0.31 eV (3% of ωB97M-V's).", "of_which_eV": {"zero-point": -0.43, "spin–orbit": 0.0}, "dissociation_energy_of_c-C6H12⁺_into_these_in_ωB97M-V_eV": 1.38}, {"dissociative ionisation": "e⁻ + c-C6H12 → C6H11 (SMILES [CH]1CCCCC1) + H⁺ + 2 e⁻", "eV": {"ωB97M-V": 17.63, "PBE0-D3(BJ)": 17.64, "r²SCAN-D4": 17.54, "B2GP-PLYP-D3(BJ)": 17.67, "CCSD(T)": 17.8}, "agreement": "They agree on its sign, and span 0.26 eV (1% of ωB97M-V's).", "of_which_eV": {"zero-point": -0.4, "spin–orbit": 0.0}, "dissociation_energy_of_c-C6H12⁺_into_these_in_ωB97M-V_eV": 7.92}, {"dissociative attachment": "e⁻ + c-C6H12 → C6H11⁻ (from the SMILES [CH]1CCCCC1) + H", "eV": {"ωB97M-V": 4.21, "PBE0-D3(BJ)": 4.15, "r²SCAN-D4": 4.07, "B2GP-PLYP-D3(BJ)": 4.17, "CCSD(T)": 4.14}, "agreement": "They agree on its sign, and span 0.14 eV (3% of ωB97M-V's).", "of_which_eV": {"zero-point": -0.48, "spin–orbit": 0.0}}, {"dissociative attachment": "e⁻ + c-C6H12 → C6H11 (SMILES [CH]1CCCCC1) + H⁻", "eV": {"ωB97M-V": 3.41, "PBE0-D3(BJ)": 3.42, "r²SCAN-D4": 3.25, "B2GP-PLYP-D3(BJ)": 3.59, "CCSD(T)": 3.47}, "agreement": "They agree on its sign, and span 0.34 eV (10% of ωB97M-V's).", "of_which_eV": {"zero-point": -0.4, "spin–orbit": 0.0}}, {"ion pair": "e⁻ + c-C6H12 → C6H11⁺ (from the SMILES [CH]1CCCCC1) + H⁻ + e⁻", "eV": {"ωB97M-V": 10.33, "PBE0-D3(BJ)": 10.43, "r²SCAN-D4": 10.32, "B2GP-PLYP-D3(BJ)": 10.6, "CCSD(T)": 10.58}, "agreement": "They agree on its sign, and span 0.28 eV (3% of ωB97M-V's).", "of_which_eV": {"zero-point": -0.43, "spin–orbit": 0.0}}]}], "notes": ["In ωB97M-V the lowest dissociative ionisation here is e⁻ + c-C6H12 → C6H11⁺ (from the SMILES [CH]1CCCCC1) + H + 2 e⁻, at 11.09 eV. It's the lowest in the other methods too.", "In ωB97M-V the lowest dissociative attachment here is e⁻ + c-C6H12 → C6H11 (SMILES [CH]1CCCCC1) + H⁻, at 3.41 eV. It's the lowest in the other methods too."]}, "structures": [{"species": "c-C6H12", "spin": "singlet", "starts_relaxed": {"by the learned potential": 16, "by DFT": 1}, "in_ωB97X-D3(BJ)": {"parts": [{"part": "CH2", "count": 1, "distances_Å": {"C–H": [1.103, 1.106]}, "Hirshfeld_charge_e": 0.0}, {"part": "CH2", "count": 4, "distances_Å": {"C–C": 1.532, "C–H": [1.103, 1.106]}, "Hirshfeld_charge_e": 0.0}, {"part": "CH2", "count": 1, "distances_Å": {"C–C": [1.532, 1.532], "C–H": [1.103, 1.106]}, "Hirshfeld_charge_e": 0.0}], "zero_point_energy_eV": 4.676, "atoms_Å": "C 0.000 0.000 0.000; C -1.441 0.102 0.511; C -2.152 -1.254 0.449; C -1.367 -2.331 1.205; C 0.074 -2.433 0.693; C 0.785 -1.077 0.756; H 0.507 0.976 0.085; H -0.015 -0.253 -1.076; H -1.429 0.455 1.559; H -2.001 0.856 -0.067; H -3.175 -1.170 0.853; H -2.257 -1.559 -0.609; H -1.351 -2.079 2.281; H -1.874 -3.307 1.119; H 0.062 -2.786 -0.354; H 0.634 -3.187 1.271; H 0.890 -0.772 1.814; H 1.808 -1.161 0.352"}}, {"species": "c-C6H12⁺", "spin": "doublet", "⟨S²⟩_in_ωB97M-V": 0.75, "starts_relaxed": {"by the learned potential": 18, "by DFT": 2}, "in_ωB97X-D3(BJ)": {"parts": [{"part": "CH2", "count": 1, "distances_Å": {"C–H": [1.101, 1.101]}, "Hirshfeld_charge_e": 0.12, "Hirshfeld_spin": 0.09}, {"part": "CH2", "count": 1, "distances_Å": {"C–C": 1.51, "C–H": [1.101, 1.125]}, "Hirshfeld_charge_e": 0.17, "Hirshfeld_spin": 0.18}, {"part": "CH2", "count": 1, "distances_Å": {"C–C": 1.493, "C–H": [1.099, 1.102]}, "Hirshfeld_charge_e": 0.21, "Hirshfeld_spin": 0.23}, {"part": "CH2", "count": 1, "distances_Å": {"C–C": 1.688, "C–H": [1.099, 1.102]}, "Hirshfeld_charge_e": 0.21, "Hirshfeld_spin": 0.23}, {"part": "CH2", "count": 1, "distances_Å": {"C–C": 1.493, "C–H": [1.101, 1.125]}, "Hirshfeld_charge_e": 0.17, "Hirshfeld_spin": 0.18}, {"part": "CH2", "count": 1, "distances_Å": {"C–C": [1.511, 1.574], "C–H": [1.101, 1.101]}, "Hirshfeld_charge_e": 0.12, "Hirshfeld_spin": 0.09}], "zero_point_energy_eV": 4.454, "atoms_Å": "C 0.000 0.000 0.000; C 0.558 1.331 -0.447; C 1.862 1.709 0.175; C 2.951 0.515 -0.313; C 2.364 -0.774 0.161; C 1.019 -1.119 -0.434; H -0.138 -0.027 1.092; H -0.967 -0.230 -0.474; H -0.130 2.128 -0.050; H 0.573 1.439 -1.542; H 1.855 1.703 1.274; H 2.342 2.621 -0.214; H 3.042 0.594 -1.405; H 3.877 0.841 0.187; H 2.377 -0.858 1.258; H 3.102 -1.527 -0.233; H 0.632 -2.081 -0.066; H 1.071 -1.167 -1.533"}}], "run_times": ["search over shapes, conformers and spins, with the learned potential OrbMol-v2, 2 runs (17 to 18 atoms): 25 to 29 s each on 4 vCPUs (AMD EPYC).", "ωB97X-D3(BJ) relaxations of a neutral species, with its vibrations, and its single points in four functionals and with spin–orbit coupling, and its ions at that structure, its Hartree–Fock orbitals and its dipole in small fields, in PySCF, 2 runs (17 to 18 atoms): 320 to 396 s each on 8 vCPUs (AMD EPYC).", "CCSD(T) in a quadruple-zeta basis, in PySCF, 8 runs (17 to 18 atoms): 149 to 2,013 s each on 16 vCPUs (AMD EPYC).", "search over the ions' shapes, conformers and spins, with the learned potential OrbMol-v2, 2 runs (17 to 18 atoms): 65 to 96 s each on 4 vCPUs (AMD EPYC).", "ωB97X-D3(BJ) relaxations of a cation, with its vibrations, and its single points in four functionals and with spin–orbit coupling, in PySCF, 2 runs (17 to 18 atoms): 222 to 406 s each on 8 vCPUs (AMD EPYC).", "ωB97X-D3(BJ) relaxations of an anion, in PySCF (18 atoms): 48 s on 8 vCPUs (AMD EPYC).", "ωB97X-D3(BJ) relaxations of an anion, with its vibrations, and its single points in four functionals and with spin–orbit coupling, in PySCF (17 atoms): 309 s on 8 vCPUs (AMD EPYC).", "ωB97X-D3(BJ) relaxations of a neutral species, with its vibrations, and its single points in four functionals and with spin–orbit coupling, and its ions at that structure, its Hartree–Fock orbitals and its dipole in small fields, in PySCF (1 atoms): 6 s on 4 vCPUs (AMD EPYC).", "CCSD(T) in a quadruple-zeta basis, in PySCF, 3 runs (1 atoms): 4 s each on 4 vCPUs (AMD EPYC).", "ωB97X-D3(BJ) relaxations of a cation, with its vibrations, and its single points in four functionals and with spin–orbit coupling, in PySCF (1 atoms): 4 s on 4 vCPUs (AMD EPYC).", "ωB97X-D3(BJ) relaxations of an anion, with its vibrations, and its single points in four functionals and with spin–orbit coupling, in PySCF (1 atoms): 4 s on 4 vCPUs (AMD EPYC)."]}